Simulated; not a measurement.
{"formula": "FeN", "space_group": "F-43m", "property": "quasiparticle band gap", "method": {"name": "G₀W₀ from HSE06, without phonons or spin–orbit coupling, but for the values that name the coupling", "program": "VASP 6.6.1", "known_error": "In our tests on 15 magnetic insulators of 3d metals, G₀W₀ from HSE06 was within 0.45 eV of the measured gap, mostly an optical one, in five of divalent manganese, and 0.8 to 1.8 eV too wide in the others, but in one more, which r²SCAN leaves nearly without a gap, it was 1.1 eV too narrow."}, "notes": ["Whether the gap is direct is judged in the zone of the magnetic cell, which is 4 times as large as the crystal's primitive cell and folds its bands.", "HSE06 can open a false gap in a magnetic chalcogenide, pnictide or intermetallic compound of V, Cr, Fe, Co or Ni that is really a metal, or make a real gap far too wide: in one of our tests three times the measured one.", "VASP gives the quasiparticle levels, in the ground state's magnetic order, and our own scripts extrapolate them in k-points and basis and interpolate them between k-points.", "The remaining notes are on the crystal's structure and ground state.", "r²SCAN can choose the wrong magnetic order, or give one to a crystal that really has none."], "caution": "The crystal's structure or ground state is in some doubt; see the notes after the results.", "values": {"band_gap_eV": 1.42, "gap_type": "indirect", "least_direct_gap_eV": 2.32, "numerical_error_eV": 0.13, "band_gap_with_spin_orbit_eV": 1.43, "band_gap_in_HSE06_eV": 1.44, "quasiparticle_weight_at_valence_top": 0.77, "quasiparticle_weight_at_conduction_bottom": 0.73}, "structure": {"cell": {"a": 4.441}, "sites": [["Fe", "4a", 0, 0, 0], ["N", "4c", 0.25, 0.25, 0.25]], "relaxed_in": "r²SCAN", "starting_structure": "a measured one from the Crystallography Open Database"}, "ground_state": {"method": "r²SCAN", "program": "our DFT code", "energy_above_hull_meV_per_atom": 0, "band_gap_eV": 0.13, "magnetic_order": "antiferromagnetic"}, "notes_on_the_results": {"notes": ["By their charge within the atoms' spheres, at the nearest k-points that were calculated, the states at the top are 44% N p and 28% Fe d, and those at the bottom 67% Fe d. In these runs HSE06's own gap is 1.44 eV. The electrons' permittivity ε∞, in the RPA on HSE06's orbitals, is 8.3 on the finest mesh, and 7.7 on the one before. The quasiparticles' weights Z are 0.77 at the top and 0.73 at the bottom.", "Convergence: meshes of 16 and 27 k-points, with the screening and the empty bands cut off at 100 eV, put the two edge states 1.54 eV apart. Extrapolating the mesh changes that by 0.00 eV, and extrapolating the basis by −0.12 eV. These steps are numerical, and only their sum is G₀W₀'s gap. The basis's effect was found by G₀W₀ from r²SCAN+U on a coarse mesh, with cutoffs of up to 400 eV, and carried to these states by a fit on their orbitals. The gap's numerical error is about ±0.13 eV, mostly from the basis.", "With spin–orbit coupling and the spins along c, the gap is 1.43 eV. The shifts are those of like states in PBEsol+U, at the edges' k-points and others near them in energy. They are found in a fixed potential, so any reordering of the d orbitals is left out. Self-consistent r²SCAN+U was tried first, but didn't finish, or didn't reach this state or find its like levels.", "The remaining notes are on the crystal's structure and ground state.", "Its volume ends 10% larger than in the measured structure from which it began, which is beyond the usual error.", "In its magnetic order, a distortion strains the crystal by up to 0.3%, which is averaged out in the structure that is given.", "Calculated moments can open a gap as narrow as this crystal's in one that is really a metal, as r²SCAN's do in TaSe₂, though a real gap may also be wider."]}, "run_times": {"this_property": ["Our DFT code, r²SCAN single point with band energies (8 atoms, 3,456 k-points, bands at 5 k-points, spin-polarised): 12 s on 16 vCPUs (AMD EPYC).", "Our DFT code, HSE06 single point with band energies (8 atoms, 75 k-points, bands at 7 k-points, spin-polarised): 35 s on 16 vCPUs (AMD EPYC)."]}}